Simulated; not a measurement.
{"formula": "KLiTiF6", "space_group": "P312", "property": "effective masses", "method": {"name": "r²SCAN without spin–orbit coupling or phonons, as the bare bands' conductivity masses, averaged over each edge's carriers at 300 K", "program": "The DFT code and BoltzTraP2 26.3.1"}, "notes": ["A carrier's mass is the harmonic mean over directions.", "The distance to the next band is the least at one k-point, among the states within 0.1 eV of the edge.", "A density-of-states mass gives the effective density of states at 300 K, and can lie under the conductivity mass where a band isn't parabolic.", "Values are capped at 50 mₑ. A heavier mass is only rough, and the interpolation's noise can make it far too light.", "Coordinates of k are in the reciprocal axes of the conventional cell.", "The remaining notes are on the crystal's structure and ground state.", "The gap of a halide in r²SCAN is typically 25 to 35% too narrow, by our tests."], "caution": "Some of these results are doubtful; see the notes after them.", "structure": {"cell": {"a": 5.189, "c": 5.694}, "sites": [["K", "1a", 0, 0, 0], ["Li", "1d", "1/3", "2/3", 0.5], ["Ti", "1f", "2/3", "1/3", 0.5], ["F", "6l", 0.3892, 0.0207, 0.3122]], "relaxed_in": "r²SCAN", "starting_structure": "a calculated one from the Alexandria database"}, "values": {"electron_mass_mₑ": "over 50", "electron_masses_by_direction_mₑ": {"in the ab plane": "over 50", "along c": "over 50"}, "electron_density_of_states_mass_mₑ": 37, "effective_density_of_conduction_states_at_300_K_per_cm3": 5.6e+21, "conduction_bottom_at": "Γ", "distance_to_the_next_conduction_band_eV": 0.02, "hole_mass_mₑ": 38, "hole_masses_by_direction_mₑ": {"in the ab plane": 41, "along c": 32}, "hole_density_of_states_mass_mₑ": 42, "effective_density_of_valence_states_at_300_K_per_cm3": 6.8e+21, "valence_top_at": "near k = (0.29, 0, 0)", "distance_to_the_next_valence_band_eV": 0.0}, "ground_state": {"method": "r²SCAN", "program": "dft", "energy_above_hull_meV_per_atom": 8, "magnetic_order": "none"}, "notes_on_the_results": {"notes": ["Electrons, whose edge lies at Γ: 230 mₑ in the ab plane and 96 along c, with a harmonic mean of 160. Their density-of-states mass, with all bands and valleys, is 36.6 mₑ. At the edge's own wavevector, the next band lies 0.10 eV higher. Among the states within 0.1 eV of the edge, that vertical distance falls to about 0.02 eV."], "on_the_method": {"known_error": "We have no test on bands as narrow as its electrons' and holes', whose masses depend strongly on the functional, and whose real carriers often hop as small polarons."}}, "run_times": {"this_property": ["r²SCAN single point with band energies, 3 runs (9 atoms, 81 k-points): from 6 s (bands at 1 k-point) to 10 s (bands at 65 k-points) on 4 vCPUs (AMD EPYC), summing to 25 s.", "r²SCAN single point with band energies, 2 runs (9 atoms, 81 k-points, bands at 320 k-points): 14 to 15 s each on 16 vCPUs (Intel Xeon).", "BoltzTraP2, band interpolation and Boltzmann transport (9 atoms, 10 bands, 92 irreducible k-points): 6 s on 4 vCPUs (AMD EPYC).", "Together these used 9.8 vCPU-minutes."]}}